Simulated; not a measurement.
{"formula": "Y2PSe", "space_group": "R-3m", "property": "electron–phonon coupling and superconductivity", "method": {"name": "Harmonic phonons and their coupling to the electrons by linear response in r²SCAN, without spin–orbit coupling, and then the isotropic Eliashberg equations, with an assumed μ* of 0.13, the conventional value (arXiv:cond-mat/9604124), which we take at the phonons' root mean square energy", "program": "dft", "known_error": "In our tests on 39 superconductors it gave 0.3 to 5.5 times the measured transition temperature, and typically 1.3 times, on 20 its λ was typically 1.5 times the value inferred from experiment, and a few metals that hardly superconduct, or don't, got transitions of up to 12 K."}, "notes": ["The mesh of phonons stands for a supercell 11 Å wide. The electrons' smearing of 0.4 eV, with which the phonons were calculated, can hide a weak charge-density wave. For the sums over the Fermi surface, the phonons and their coupling were interpolated onto a much denser mesh.", "A transition temperature of zero means that none was found down to 0.1 K."], "caution": "Some of these results are doubtful; see the notes after them.", "values": {"electron_phonon_coupling_lambda": 0.28, "lambda_by_the_element_that_moves": {"Y": 0.17, "P": 0.05, "Se": 0.07}, "three_lowest_branches_share_of_lambda_percent": 23, "most_strongly_coupled_share_of_the_zone_that_gives_half_of_lambda_percent": 42, "superconducting_temperature_K": 0.0, "superconducting_temperature_at_other_mu_star_K": {"0.10": 0, "0.16": 0}, "superconducting_temperature_anisotropic_K": 0.0, "sommerfeld_coefficient_with_phonon_enhancement_mJ_per_K2_per_mol_of_formula_units": 4.1, "states_of_both_spins_at_fermi_level_per_eV_per_atom": 0.34, "plasma_energy_eV": 4.6, "root_mean_square_fermi_speed_1e6_m_per_s": 0.75, "coupling_weighted_logarithmic_mean_phonon_energy_meV": 19, "coupling_weighted_root_mean_square_phonon_energy_meV": 22, "lambda_times_mean_square_phonon_energy_meV2": 140, "phonon_energy_below_which_half_of_lambda_lies_meV": 18, "highest_phonon_energy_meV": 40}, "structure": {"cell": {"a": 4.024, "c": 20.064}, "sites": [["Y", "6c", 0, 0, 0.2572], ["P", "3a", 0, 0, 0], ["Se", "3b", 0, 0, 0.5]], "relaxed_in": "r²SCAN", "starting_structure": "a calculated one from the Alexandria database"}, "ground_state": {"method": "r²SCAN", "program": "dft", "energy_above_hull_meV_per_atom": 0, "magnetic_order": "none"}, "notes_on_the_results": {"notes": ["With an eighth of the points on the mesh for the Fermi surface, λ comes out 1% lower. The full mesh's density of states is within 3% of the converged one. The phonons' own mesh wasn't refined. At q = (0, 0, 1.5) and q = (0.5, 0, 0.5) in the reciprocal axes of the cell that is given, where a distortion would double the primitive cell, the phonons are merely interpolated, so an instability there could be missed."]}, "run_times": {"this_property": ["r²SCAN single point (4 atoms, 108 k-points): 5 s on 4 vCPUs (Intel Xeon).", "r²SCAN relaxation (4 atoms, 500 k-points, 4 steps): 10 s on 4 vCPUs (Intel Xeon).", "r²SCAN relaxation (4 atoms, 2,704 k-points, 4 steps): 10 s on 16 vCPUs (Intel Xeon).", "r²SCAN DFPT electron–phonon coupling with its ground state, Boltzmann resistivity and Eliashberg equations (4 atoms, 432 k-points, 16-point q-mesh, 8,192-point fine k- and q-mesh): 20 min on 16 vCPUs (Intel Xeon).", "Together these used 5.5 vCPU-hours."]}}